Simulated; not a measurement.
{"formula": "Co5Ir3", "space_group": "C2/c", "property": "Bader charges", "method": {"name": "r²SCAN, with Bader's analysis of the density", "program": "our DFT code", "known_error": "In our tests on over 100 crystals, our DFT code's and VASP's mean charges of an element differed by 0.01 e in the median, and by about 0.3 e at most, in perchlorates, where our DFT code's match a calculation with all the electrons."}, "notes": ["Sites are numbered by element in the order of the structure's list, and are given only where an element's atoms differ by 0.05 e or more.", "A Bader charge is not an oxidation state: in a salt it's usually smaller, and in an alloy it also counts how the atoms share the space.", "Our own script averages the atoms' charges, and gives any maximum of the density on a bond between two like atoms of a non-metal or metalloid to those atoms.", "Electrons between the atoms, as in an electride, count as an atom's unless the density has a maximum there.", "The values leave out spin–orbit coupling.", "The remaining notes are on the crystal's structure and ground state.", "r²SCAN puts the magnetic metals Cr, Fe and Co too low in energy beside many of their compounds, so one that has been made can seem unstable, most of all where that element is among its competing phases.", "r²SCAN can give a metal moments that are too large, or that the real one lacks, and can choose the wrong order."], "structure": {"cell": {"a": 9.819, "b": 9.059, "c": 4.908, "beta": 116.07}, "sites": [["Co", "4e", 0, 0.0421, 0.25], ["Co", "8f", 0.1269, 0.29, 0.4979], ["Co", "8f", 0.2471, 0.0426, 0.7382], ["Ir", "4e", 0, 0.5409, 0.25], ["Ir", "8f", 0.1256, 0.2034, 0.0057]], "relaxed_in": "r²SCAN", "starting_structure": "a calculated one from the Alexandria database"}, "values": {"mean_charges_e": {"Co": 0.31, "Ir": -0.52}, "charges_of_unlike_sites_e": {"Co1": 0.27, "Co2": 0.33, "Co3": 0.32, "Ir1": -0.45, "Ir2": -0.56}, "mean_basin_volumes_Å3": {"Co": 10.1, "Ir": 15.8}}, "ground_state": {"method": "r²SCAN", "program": "our DFT code", "energy_above_hull_meV_per_atom": 34, "magnetic_order": "ferromagnetic"}, "run_times": {"this_property": ["Our DFT code, r²SCAN single point with Bader charges (16 atoms, 486 k-points, spin-polarised): 2.2 min on 16 vCPUs (AMD EPYC)."]}}